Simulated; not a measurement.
{"formula": "BaCa2Zn", "space_group": "Cmcm", "property": "electric field gradients and quadrupole couplings", "method": {"name": "r²SCAN", "program": "dft", "known_error": "In our tests on 74 crystals, none a known magnet or with a U, 83 quadrupole couplings lay typically 10% from the measured ones, but small ones can be far off, and in four salts with nearly degenerate d orbitals Fe's Mössbauer splittings were mostly 1.6 to 3 times too large."}, "notes": ["The gradients are for atoms at rest. Vzz is the tensor's principal value of largest size. A coupling is the size of eQVzz/h, for the isotope's tabulated quadrupole moment Q (Stone, IAEA, INDC(NDS)-0833, 2021).", "The gradients are those of the magnetic state, whose order, uneven filling of the orbitals or slight distortion can give a site a gradient or an asymmetry that the structure's symmetry forbids. Where it makes a site's atoms differ, the largest is given. An NQR line leaves out the hyperfine field of that order, which would split it.", "The remaining notes are on the crystal's structure and ground state.", "r²SCAN can give a metal moments that are too large, or that the real one lacks, and can choose the wrong order."], "caution": "Some of these results are doubtful; see the notes after them.", "values": {"sites": {"Ba": {"Vzz_1e21_V_per_m2": -7.47, "asymmetry": 0.02, "isotope": "137Ba", "quadrupole_coupling_size_MHz": 42.6, "highest_NQR_line_MHz": 21.3}, "Ca": {"Vzz_1e21_V_per_m2": -0.83, "asymmetry": 0.97, "isotope": "43Ca", "quadrupole_coupling_size_MHz": 0.82, "highest_NQR_line_MHz": 0.158}, "Zn": {"Vzz_1e21_V_per_m2": 3.04, "asymmetry": 0.71, "Vzz_axis": "along a", "isotope": "67Zn", "quadrupole_coupling_size_MHz": 8.97, "highest_NQR_line_MHz": 2.49}}}, "structure": {"cell": {"a": 4.431, "b": 13.87, "c": 10.328}, "sites": [["Ba", "4c", 0, 0.0606, 0.25], ["Ca", "8f", 0, 0.3455, 0.0644], ["Zn", "4c", 0, 0.758, 0.25]], "relaxed_in": "r²SCAN", "starting_structure": "a calculated one from the Alexandria database"}, "ground_state": {"method": "r²SCAN", "program": "dft", "energy_above_hull_meV_per_atom": 42, "magnetic_order": "ferromagnetic", "kind_of_order_is_decided_in_this_method": false}, "notes_on_the_results": {"notes": ["At Ba and Ca, a coarser mesh of k-points may change the gradient by up to a quarter, or by 0.04 × 10²¹ V/m² where it is small.", "Where the asymmetry is near 1, Vzz's sign and axis say little.", "The remaining notes are on the crystal's structure and ground state.", "The magnetic order is undecided, since a rougher run with opposed spins, which are slight within the atomic spheres, ended near or below parallel spins and wasn't followed up."]}, "run_times": {"this_property": ["r²SCAN single point with electric field gradients, 2 runs (8 atoms, spin-polarised): 3.6 min (600 k-points) and 11 min (1,280 k-points) on 16 vCPUs (Intel Xeon)."]}}